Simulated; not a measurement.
{"formula": "Cs2NaErCl6", "space_group": "Fm-3m", "property": "refractive index and optical absorption", "method": {"name": "r²SCAN+rVV10 by independent particles, moved to HSE06's gap, without excitons, local fields, phonons or spin–orbit coupling", "program": "our DFT code"}, "notes": ["The 4f electrons of Er are held in the core, so every transition from or to them is missing, and the real crystal can absorb light below these onsets.", "The onsets rest on HSE06's gap, which is too narrow in such halides, and leave out excitons, which lower a real edge and so take back part of that error. In our tests on five, that gap lay from 1.5 eV under the measured edge of absorption to 0.3 above it.", "The remaining notes are on the crystal's structure and ground state.", "Er is calculated as trivalent, with its 4f electrons held in the core, so their moment and levels are left out. Its PAW file is pslibrary's, regenerated with an added f projector that was set by agreement with VASP.", "The gap in r²SCAN+rVV10 is usually too narrow, but the 4f levels that are left out, above all Pr's and Tb's, can really lie inside a wide gap, and make the real one narrower still."], "values": {"refractive_index_at_long_wavelengths": 1.68, "electronic_permittivity": 2.82, "refractive_index_at_589_nm": 1.7, "abbe_number": 47, "onset_of_direct_absorption_at_1_per_μm_eV": 6.89, "onset_above_band_gap_eV": 0.18, "onset_of_direct_absorption_at_10_per_μm_eV": 7.05, "direct_absorption_at_589_nm_per_μm": 0, "efficiency_of_an_ideal_solar_cell_0.5_μm_thick_by_direct_absorption_percent": 0.0}, "structure": {"cell": {"a": 10.59}, "sites": [["Cs", "8c", 0.25, 0.25, 0.25], ["Na", "4a", 0, 0, 0], ["Er", "4b", 0.5, 0.5, 0.5], ["Cl", "24e", 0.2555, 0, 0]], "relaxed_in": "r²SCAN+rVV10", "starting_structure": "a calculated one from the Materials Project"}, "ground_state": {"method": "r²SCAN+rVV10", "program": "our DFT code", "energy_above_hull_meV_per_atom": 0, "magnetic_order_without_4f_moments": "none"}, "notes_on_the_results": {"notes": ["Every transition is moved up by 0.89 eV, which makes the least direct gap 6.71 eV, as in HSE06. That is also its band gap.", "The transition across r²SCAN+rVV10's least direct gap, at Γ, is forbidden or nearly so: its Kane energy 2|p|²/m is under 0.01 eV. The first transition at that point whose mean Kane energy is 1 eV or more lies 0.21 eV higher.", "Up to 14 eV, the mean ε₂, smoothed, has peaks of 4.4 at 7.4 eV, 3.5 at 9.3 eV and 4.1 at 10.2 eV."], "on_the_method": {"known_error": "We have no test with 4f electrons held in the core, and in our tests on 54 other crystals with direct gaps over 1.2 eV, it missed the refractive index measured below the gap by 3% on average."}}, "run_times": {"this_property": ["Our DFT code, HSE06 single point with band energies (10 atoms, 16 k-points, bands at 2 k-points): 28 s on 16 vCPUs (AMD EPYC).", "Our DFT code, r²SCAN+rVV10 single point with independent-particle optics, 2 runs (10 atoms, 4×4×4 k-mesh): 16 s (1 k-point for the optics, 38 empty bands) and 75 s (62 empty bands) on 4 vCPUs (AMD EPYC).", "Together these used 14 vCPU-minutes."]}}